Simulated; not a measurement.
{"formula": "Fe2CoGa", "space_group": "F-43m", "property": "surface energy and work function", "of": {"face": "(1 0 0)", "termination": "half a plane of FeGa, with FeCo at 1.43 Å beneath it as cut"}, "method": {"name": "r²SCAN on a slab", "program": "dft", "known_error": "In our r²SCAN tests on four faces of Fe and Ni, work functions were 0.25 to 1.0 eV too low, and Fe's mean surface energy matched measurement; other magnets' are untested."}, "notes": ["The slab was started in the crystal's magnetic order, and no other was tried at the face.", "The surface stress is rough: in our test on one face of a metal, it went from 0.8 to 1.9 N/m with the mesh and the thickness.", "The moments are sizes, for each element's outermost atoms, however deep those lie. Each is within a sphere whose radius is about 0.4 of its atom's shortest bond, so a change in that bond at the face changes the value by that alone.", "The cut leaves half of one plane on each side, and a face that ends in a whole plane can have very different values.", "The cut breaks 36.6 Fe–Ga (2.48 to 2.86 Å), 24.4 Fe–Co (2.48 to 2.86 Å), 12.2 Co–Ga (2.48 Å) and 12.2 Fe–Fe (2.48 Å) bonds per nm², for the two new faces together.", "The slab is bare and stoichiometric. A learned potential (PET-OMat) chose its cut and starting positions, from which r²SCAN relaxed it. A reconstruction may have been missed, and no other thickness was tried.", "The remaining notes are on the crystal's structure and ground state.", "r²SCAN puts the magnetic metals Cr, Fe and Co too low in energy beside many of their compounds, so one that has been made can seem unstable, most of all where that element is among its competing phases.", "r²SCAN can give a metal moments that are too large, or that the real one lacks, and can choose the wrong order."], "values": {"surface_energy_J_per_m2": 2.27, "work_function_eV": 4.2, "tensile_surface_stress_averaged_over_directions_N_per_m": 3.6, "outer_atoms_move_out_from_slab_middle_A": {"Fe": -0.16, "Ga": -0.14}, "moment_within_spheres_of_topmost_atoms_μB": {"Fe": 3.04, "Co": 1.69}, "their_moment_within_spheres_in_the_crystal_μB": {"Fe": 2.79, "Co": 1.54}}, "structure": {"cell": {"a": 5.728}, "sites": [["Fe", "4a", 0, 0, 0], ["Fe", "4c", 0.25, 0.25, 0.25], ["Co", "4b", 0.5, 0.5, 0.5], ["Ga", "4d", 0.75, 0.75, 0.75]], "relaxed_in": "r²SCAN", "starting_structure": "a calculated one from the Materials Project", "slab": {"atoms": 32, "thickness_A": 11.5, "surface_cell": {"a": 5.73, "b": 5.73, "gamma": 90.0}}}, "ground_state": {"method": "r²SCAN", "program": "dft", "energy_above_hull_meV_per_atom": 69, "magnetic_order": "ferromagnetic"}, "notes_on_the_results": {"notes": ["Another cut of this face gives 2.16 J/m², as the mean of its two sides.", "Another cut of this face gives 2.26 J/m², as the mean of its two sides."]}, "run_times": {"this_property": ["The learned potential PET-OMat, first guess at the structure, which DFT may not use (4 atoms): 8 s on 4 vCPUs (Intel Xeon).", "The learned potential PET-OMat, screening and relaxations of candidate slabs, 3 runs (at most 96 atoms): from 29 s (1 face) to 72 s (7 faces) on 16 vCPUs, summing to 2.2 min.", "r²SCAN relaxation in a fixed cell (24 atoms, 63 k-points, spin-polarised, cell with vacuum, 5 steps): 1.8 min on 16 vCPUs (Intel Xeon).", "r²SCAN single point (24 atoms, 140 k-points, spin-polarised, cell with vacuum): 3.0 min on 16 vCPUs (Intel Xeon).", "r²SCAN single point (4 atoms, 4,480 k-points, spin-polarised): 5.9 min on 4 vCPUs (AMD EPYC 7R43).", "r²SCAN single point (8 atoms, 2,240 k-points, spin-polarised): 7 s on one H100 GPU.", "r²SCAN relaxation in a fixed cell, 5 runs (spin-polarised, cell with vacuum): from 54 s (16 atoms, 81 k-points, 5 steps) to 7.0 min (32 atoms, 54 k-points, 6 steps) on 16 vCPUs, summing to 14 min.", "r²SCAN single point, 7 runs (spin-polarised): from 44 s (16 atoms, 196 k-points, cell with vacuum) to 6.4 min (32 atoms, 98 k-points, cell with vacuum) on 16 vCPUs, summing to 15 min.", "r²SCAN single point, 2 runs (4 atoms, spin-polarised): 3.2 min (3,920 k-points) and 3.7 min (4,508 k-points) on 4 vCPUs (Intel Xeon).", "Together these used 10 vCPU-hours and 7 s of an H100.", "These runs were for 6 cuts of its faces together."]}}